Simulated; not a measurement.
{"formula": "C9H4OF4", "space_group": "P1", "property": "refractive index and optical absorption", "method": {"name": "r²SCAN+rVV10 by independent particles, moved to HSE06's gap, without excitons, local fields, phonons or spin–orbit coupling", "program": "dft", "known_error": "In our tests on three crystals of molecules or rare-gas atoms the refractive index was 6 to 9% too high, partly because their relaxed cells are denser than the measured ones."}, "notes": ["Local fields, which are strong in a molecule or a molecular ion, would lower the index most along its bonds, and can halve the birefringence, though they hardly changed a carbonate's.", "The onsets rest on HSE06's gap, which is too narrow in such crystals, and leave out excitons, which lower a real edge and so take back much of that error, or reverse it. In our two tests, that gap lay 0.3 and 0.4 eV above the measured edge of absorption.", "Coordinates of k are in the reciprocal axes of the conventional cell.", "The remaining notes are on the crystal's structure and ground state.", "In a crystal of molecules, the gap in r²SCAN+rVV10 was typically 35 to 45% narrower than by G₀W₀ in our tests."], "values": {"refractive_index_at_long_wavelengths": 1.76, "electronic_permittivity": 3.1, "refractive_index_at_589_nm": 1.82, "refractive_index_at_589_nm_by_polarisation": {"at 33° from a": 1.47, "at 28° from b": 1.78, "at 34° from c": 2.15}, "birefringence_at_long_wavelengths": 0.583, "birefringence_at_589_nm": 0.677, "abbe_number": 17, "onset_of_direct_absorption_at_1_per_μm_eV": 4.38, "onset_above_band_gap_eV": 0.0, "onset_of_direct_absorption_at_10_per_μm_eV": 4.42, "direct_absorption_at_589_nm_per_μm": 0, "efficiency_of_an_ideal_solar_cell_0.5_μm_thick_by_direct_absorption_percent": 0.0}, "structure": {"cell": {"a": 3.805, "b": 6.165, "c": 8.164, "alpha": 104.58, "beta": 91.89, "gamma": 91.63}, "sites": [["C", "1a", 0, 0, 0], ["C", "1a", 0.0043, 0.955, 0.7022], ["C", "1a", 0.0075, 0.339, 0.2278], ["C", "1a", 0.1918, 0.8995, 0.1078], ["C", "1a", 0.2, 0.2396, 0.3367], ["C", "1a", 0.2857, 0.0157, 0.2721], ["C", "1a", 0.3152, 0.3607, 0.501], ["C", "1a", 0.4237, 0.4636, 0.6399], ["C", "1a", 0.91, 0.2226, 0.0639], ["H", "1a", 0.2893, 0.9812, 0.7106], ["H", "1a", 0.5225, 0.5581, 0.7615], ["H", "1a", 0.9266, 0.8214, 0.5911], ["H", "1a", 0.8777, 0.1099, 0.6978], ["O", "1a", 0.8927, 0.8748, 0.8452], ["F", "1a", 0.2936, 0.6897, 0.0495], ["F", "1a", 0.4729, 0.9135, 0.3693], ["F", "1a", 0.7155, 0.3226, 0.9669], ["F", "1a", 0.9071, 0.5489, 0.2838]], "relaxed_in": "r²SCAN+rVV10", "starting_structure": "a measured one from the Crystallography Open Database"}, "ground_state": {"method": "r²SCAN+rVV10", "program": "dft", "energy_above_hull_meV_per_atom": 479, "magnetic_order": "none"}, "notes_on_the_results": {"notes": ["Every transition is moved up by 0.76 eV, which makes the least direct gap 4.38 eV, as in HSE06. That is also its band gap.", "The transition across r²SCAN+rVV10's least direct gap, at the zone-boundary point k = (0, 0, 0.5), is allowed: its Kane energy 2|p|²/m is 2.34 eV, as a mean over polarisations.", "Some polarisation reaches 1 per μm at 4.38 eV, and at 4.63 eV all of them do, a spread of 0.25 eV. The first polarisation lies at 38° from c and the last at 47° from a, 87° apart.", "Up to 11 eV, the mean ε₂, smoothed by 0.1 eV, has peaks of 7.9 at 4.7 eV, 3.8 at 6.1 eV, 2.7 at 7.9 eV and 0.83 at 9.0 eV.", "The remaining notes are on the crystal's structure and ground state.", "Its volume ends 7% smaller than in the measured structure from which it began. The calculation leaves out thermal and zero-point expansion."]}, "run_times": {"this_property": ["HSE06 single point with band energies (18 atoms, 30 k-points, bands at 6 k-points): 13 s on 16 vCPUs (AMD EPYC).", "r²SCAN+rVV10 single point with independent-particle optics (18 atoms, 96 k-points, 48-point k-mesh for the optics, 82 bands, k·p interpolation between the k-points): 10 s on 16 vCPUs (AMD EPYC).", "r²SCAN+rVV10 single point with independent-particle optics (18 atoms, 96 k-points, 1 k-point for the optics, 29 empty bands): 18 s on 16 vCPUs (AMD EPYC).", "Together these used 11 vCPU-minutes."]}}